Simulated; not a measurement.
{"formula": "ZrNbCr", "space_group": "Imma", "property": "electric field gradients and quadrupole couplings", "method": {"name": "r²SCAN", "program": "dft", "known_error": "In our tests on 74 crystals, none a known magnet or with a U, 83 quadrupole couplings lay typically 10% from the measured ones, but small ones can be far off, and in four salts with nearly degenerate d orbitals Fe's Mössbauer splittings were mostly 1.6 to 3 times too large."}, "notes": ["The gradients are for atoms at rest. Vzz is the tensor's principal value of largest size. A coupling is the size of eQVzz/h, for the isotope's tabulated quadrupole moment Q (Stone, IAEA, INDC(NDS)-0833, 2021).", "The gradients are those of the magnetic state, whose order, uneven filling of the orbitals or slight distortion can give a site a gradient or an asymmetry that the structure's symmetry forbids. Where it makes a site's atoms differ, the largest is given. An NQR line leaves out the hyperfine field of that order, which would split it.", "The remaining notes are on the crystal's structure and ground state.", "r²SCAN puts the magnetic metals Cr, Fe and Co too low in energy beside many of their compounds, so one that has been made can seem unstable, most of all where that element is among its competing phases.", "r²SCAN can give a metal moments that are too large, or that the real one lacks, and can choose the wrong order.", "r²SCAN's large moments on Cr made several metals' volumes over 5% too large in our tests."], "caution": "Some of these results are doubtful; see the notes after them.", "values": {"sites": {"Zr": {"Vzz_1e21_V_per_m2": -1.63, "asymmetry": 0.41, "isotope": "91Zr", "quadrupole_coupling_size_MHz": 6.95, "highest_NQR_line_MHz": 2.02}, "Nb": {"Vzz_1e21_V_per_m2": -4.03, "asymmetry": 0.98, "isotope": "93Nb", "quadrupole_coupling_size_MHz": 31.2, "highest_NQR_line_MHz": 4.77}, "Cr": {"Vzz_1e21_V_per_m2": 1.14, "asymmetry": 0.96, "isotope": "53Cr", "quadrupole_coupling_size_MHz": 4.14, "highest_NQR_line_MHz": 2.36}}}, "structure": {"cell": {"a": 5.35, "b": 5.454, "c": 7.579}, "sites": [["Zr", "4e", 0, 0.25, 0.6223], ["Nb", "4a", 0, 0, 0], ["Cr", "4c", 0.25, 0.25, 0.25]], "relaxed_in": "r²SCAN", "starting_structure": "a calculated one from the Alexandria database"}, "ground_state": {"method": "r²SCAN", "program": "dft", "energy_above_hull_meV_per_atom": 92, "magnetic_order": "antiferromagnetic"}, "notes_on_the_results": {"notes": ["By Löwdin's projections, Nb's d orbitals hold 4.55 electrons, and dxy + dx²−y² − (dxz + dyz)/2 − dz² is +0.04, with z along the axis of Vzz. These counts move charge from anions to cations, so they compare only between sites with like neighbours, and to about 0.03 electron. A positive imbalance makes Vzz more positive, but uneven p orbitals, which aren't counted, often outweigh it.", "At Zr and Cr, a coarser mesh of k-points may change the gradient by up to a quarter, or by 0.04 × 10²¹ V/m² where it is small.", "Where the asymmetry is near 1, Vzz's sign and axis say little."]}, "run_times": {"this_property": ["r²SCAN single point with electric field gradients, 2 runs (12 atoms, spin-polarised): 15 s (392 k-points) and 33 s (840 k-points) on 16 vCPUs (AMD EPYC).", "r²SCAN single point (12 atoms, 392 k-points, spin-polarised): 22 s on 16 vCPUs (AMD EPYC).", "Together these used 19 vCPU-minutes."]}}